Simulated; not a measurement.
{"formula": "Nd2MgSnO6", "space_group": "P2_1/c", "property": "electronic permittivity and Born charges", "method": {"name": "HSE06 perturbation theory, with the ions held, on the structure from r²SCAN", "program": "our DFT code", "known_error": "In our tests of HSE06 on 19 crystals without moments, the electronic permittivity was typically 2% from the measured one, and at worst 35% too low, but no tested crystal had 4f in the core."}, "notes": ["The indices and the reflectance, at normal incidence, hold well below the gap and above the vibrations, and the polarisability is by Clausius and Mossotti's relation. A single permittivity is a mean over directions, and the single index and the reflectance follow from the mean electronic permittivity. The principal indices are listed lowest first, and the birefringence is their spread.", "Tensors have x along a and y in the plane of a and b, and a Born tensor is that of the atom at its site's listed position, with a row for each direction of the field. An element's sites are numbered in the structure's order.", "The structure's stability wasn't tested in HSE06.", "The values leave out spin–orbit coupling.", "The remaining notes are on the crystal's structure and ground state.", "Nd is calculated as trivalent, with its 4f electrons held in the core, so their moment and levels are left out. Its PAW file is pslibrary's, regenerated with an added f projector that was set by agreement with VASP.", "The gap in r²SCAN is usually too narrow, but the 4f levels that are left out, above all Pr's and Tb's, can really lie inside a wide gap, and make the real one narrower still.", "The ground state's values with spin–orbit coupling are our DFT code's without it, plus the changes that VASP finds in r²SCAN, since our DFT code can't add it with our PAW files that hold 4f electrons in the core."], "caution": "Some of these results are doubtful; see the notes after them.", "structure": {"cell": {"a": 5.538, "b": 5.748, "c": 9.663, "beta": 124.67}, "sites": [["Nd", "4e", 0.2337, 0.056, 0.7494], ["Mg", "2a", 0, 0, 0], ["Sn", "2d", 0.5, 0, 0.5], ["O", "4e", 0.1494, 0.2003, 0.4471], ["O", "4e", 0.2464, 0.7045, 0.4453], ["O", "4e", 0.3533, 0.0347, 0.2514]], "relaxed_in": "r²SCAN", "starting_structure": "a calculated one from the Open Quantum Materials Database"}, "values": {"electronic_permittivity": 3.93, "refractive_index": 1.98, "principal_refractive_indices": [1.96, 1.987, 2.003], "birefringence": 0.043, "reflectance_below_the_gap": 0.109, "electronic_polarisability_Å3_per_formula_unit": 14.9, "electronic_permittivity_tensor": [[4.01, 0, 0.03], [0, 3.95, 0], [0.03, 0, 3.85]], "born_charges_e": [{"site": "Nd", "mean": 3.95, "tensor": [[4.13, 0.24, 0.1], [0.04, 4.02, 0.01], [-0.06, 0.14, 3.7]]}, {"site": "Mg", "mean": 2.22, "tensor": [[2.19, 0.09, -0.1], [0.04, 2.25, 0.07], [0.01, 0.06, 2.22]]}, {"site": "Sn", "mean": 3.84, "tensor": [[3.83, 0, -0.11], [0.34, 3.82, -0.14], [0.32, 0.02, 3.86]]}, {"site": "O1", "mean": -2.31, "tensor": [[-2.4, -0.04, 0.01], [-0.04, -2.3, 0.01], [-0.05, -0.06, -2.24]]}, {"site": "O2", "mean": -2.32, "tensor": [[-2.19, 0.02, -0.19], [-0.02, -2.57, -0.25], [-0.2, -0.26, -2.21]]}, {"site": "O3", "mean": -2.34, "tensor": [[-2.55, 0.39, 0.18], [0.34, -2.17, 0.1], [0.15, 0.08, -2.29]]}]}, "ground_state": {"method": "r²SCAN", "program": "our DFT code", "energy_above_hull_meV_per_atom": 0, "magnetic_order_without_4f_moments": "none"}, "notes_on_the_results": {"notes": ["The field's k-mesh was a little too coarse. So HSE06's response is corrected by two thirds of the change that r²SCAN shows from that mesh to a converged one, since HSE06's electronic permittivity changed by about that share in our tests. Uncorrected, the mean electronic permittivity is 3.90."]}, "run_times": {"this_property": ["Our DFT code, HSE06 single point (20 atoms, 12 k-points): 45 s on 16 vCPUs (AMD EPYC).", "Our DFT code, HSE06 DFPT permittivity and Born charges with their ground state (20 atoms, 12 k-points): 9.7 min on 16 vCPUs (AMD EPYC).", "Our DFT code, r²SCAN DFPT permittivity and Born charges with their ground state, 2 runs (20 atoms): 48 s (12 k-points) and 2.8 min (36 k-points, 144-point k-mesh for the field's response in a reduced basis) on 16 vCPUs (AMD EPYC).", "Together these used 3.8 vCPU-hours."]}}